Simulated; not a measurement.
{"material": "amorphous Al₇₈Si₂₂ oxynitride with 20% N", "family": "silicate glasses and oxynitrides", "design": {"base": "Al", "second": "Si", "second_percent": 22, "third": null, "third_percent": 0, "fourth": null, "fourth_percent": 0, "nitrogen": 20}, "nominal_atomic_percent": {"Al": 31.66, "N": 11.88, "O": 47.53, "Si": 8.93}, "method": "One cell of this glass, which learned potentials quenched from the melt and DFT then relaxed. One cell's values scatter about the glass's. Springs kept the hot anions from pairing. So fast a quench leaves more disorder than a real glass has, and the composition may really crystallise or unmix. VASP then calculated the cells in r²SCAN+rVV10 at one k-point, without spin. A cell counts as relaxed if no force is over 0.15 eV/Å. A learned potential proposes how the ions follow a strain or a field, and directions in which it slides are pinned. That can leave one cell's modulus a fifth too high. The moduli are Voigt's averages, an upper bound. Neighbours are counted within 1.32 times the cation's usual distance to its three nearest anions, and their means are over the cations. The mean bond length averages each kind of bond's median. The formation energy is from the elements' crystals and molecules, whose runs had their own cutoff and k-meshes, with no correction. The electrons' responses are plain r²SCAN's. The spectrum is of independent electrons on a finer mesh, with the empty bands raised by HSE06's shift. Tauc's line is fitted where α is 30,000 to 200,000 per cm, and no gap is given where it ends well below the cells' lowest transitions. The index is at 633 nm, from ε∞ in a finite field, with that spectrum's dispersion.", "check_against_measurements": {"summary": "Against measurements on dense films and bulk glasses of oxides and oxynitrides, this method's mean error, and its root-mean-square error in a change, were: density 1% low and 5% (45 cases); Young's modulus 18% low and 21% (29 cases); index 1% high and 3% (34 cases); dielectric constant κ 3% low and 37% (76 cases); Tauc gap 13% low and 23% (31 cases, and 1 with no value). Over amorphous materials of all sorts, they were 1% high and 2% for 50 bond lengths, and 1% high and 13% for 53 coordination numbers. No formation energy or thermal conductivity was compared.", "properties": {"density": {"bar": "met", "least_change_taken_as_resolved": "12%"}, "Young's modulus": {"bar": "missed, with an error in a change of 21% (23% among films), against a bar of 11% and 64% for predicting no change", "least_change_taken_as_resolved": "26%"}, "refractive index": {"bar": "missed, with an error in a change of 4.1% among films, against a bar of 3.5% and 19% for predicting no change", "least_change_taken_as_resolved": "7%"}, "dielectric constant κ": {"bar": "missed, with an error in a change of 37% (45% among films), against a bar of 15% and 90% for predicting no change", "least_change_taken_as_resolved": "57%"}, "Tauc gap": {"bar": "missed, with an error in a change of 23%, against a bar of 9% and 39% for predicting no change", "least_change_taken_as_resolved": "26%"}, "mean bond length": {"bar": "missed, with an error in a change of 2.7% among films, against a bar of 2% and 22% for predicting no change", "least_change_taken_as_resolved": "4%"}, "mean coordination number": {"bar": "missed, with an error in a change of 13% (15% among films), against a bar of 10% and 69% for predicting no change", "least_change_taken_as_resolved": "17%"}}}, "atoms_in_the_cell": {"Al": 32, "N": 12, "O": 48, "Si": 9}, "density_g_per_cm3": 3.021, "youngs_modulus_gpa": 158.078, "mean_coordination": 4.293, "mean_bond_length_angstrom": 1.795, "formation_energy_ev_per_atom": -2.732, "static_dielectric_constant": 8.104, "refractive_index": 1.73, "tauc_gap_ev": 5.309, "bulk_modulus_gpa": 131.168, "shear_modulus_gpa": 60.84, "electronic_dielectric_constant": 2.937, "hse06_gap_between_levels_at_gamma_ev": 4.262, "failures": [], "structure_from_the_learned_potential": {"cubic_cell_side_angstrom": 10.413, "positions_angstrom": {"Al": [[4.531, 0.045, 6.952], [3.22, 6.368, 8.206], [5.185, 8.358, 0.8], [0.037, 10.331, 0.611], [1.854, 6.287, 5.798], [6.372, 4.801, 5.115], [2.082, 7.843, 0.407], [5.436, 1.455, 10.101], [9.871, 7.698, 7.505], [8.378, 2.187, 3.246], [9.019, 4.9, 2.241], [1.203, 0.042, 6.368], [2.777, 2.36, 10.358], [6.267, 2.5, 7.754], [6.99, 6.276, 0.014], [1.646, 3.48, 7.488], [8.713, 9.331, 2.853], [0.481, 0.167, 3.787], [5.545, 0.796, 2.337], [0.184, 2.65, 9.413], [9.376, 2.389, 6.203], [5.976, 3.801, 2.167], [7.382, 9.555, 0.079], [7.348, 5.928, 7.314], [3.152, 1.159, 4.356], [6.118, 2.183, 4.88], [9.573, 5.401, 5.182], [2.912, 10.278, 1.507], [6.813, 8.585, 8.027], [3.415, 7.413, 3.078], [9.626, 7.445, 0.556], [0.757, 5.546, 9.267]], "N": [[8.947, 9.162, 0.965], [1.794, 2.315, 3.612], [3.461, 8.511, 1.437], [4.837, 7.677, 4.22], [0.712, 7.47, 1.553], [3.582, 3.884, 0.399], [6.412, 8.059, 9.797], [5.406, 8.842, 6.865], [9.801, 1.087, 9.748], [1.813, 5.294, 7.743], [9.791, 6.005, 3.506], [0.607, 9.096, 7.432]], "O": [[7.289, 5.41, 8.915], [10.324, 2.961, 7.623], [6.719, 1.197, 3.498], [1.482, 4.505, 2.024], [10.191, 8.805, 3.75], [2.796, 7.96, 8.963], [6.841, 5.873, 3.788], [7.176, 0.974, 10.069], [8.041, 2.464, 5.003], [1.966, 2.476, 8.867], [10.282, 0.917, 5.609], [8.515, 6.112, 0.961], [5.58, 2.247, 1.345], [2.173, 6.051, 10.37], [2.27, 4.844, 4.908], [5.824, 6.166, 6.3], [0.067, 6.587, 6.188], [10.175, 7.056, 9.225], [10.379, 4.247, 10.033], [2.217, 2.533, 6.11], [5.962, 3.341, 6.302], [5.935, 9.945, 1.189], [5.352, 1.005, 8.184], [8.098, 7.533, 7.305], [7.692, 3.684, 2.398], [9.873, 3.173, 2.545], [7.974, 1.902, 7.679], [1.198, 10.378, 2.057], [1.459, 9.565, 10.075], [5.57, 3.125, 9.251], [2.02, 10.283, 4.805], [1.877, 7.286, 4.078], [2.77, 10.335, 7.532], [3.634, 5.907, 2.22], [8.062, 9.751, 8.563], [1.312, 2.163, 0.874], [4.597, 5.654, 8.946], [3.378, 7.036, 6.485], [8.061, 4.997, 6.001], [9.261, 0.632, 3.046], [3.713, 0.878, 0.135], [4.629, 1.093, 5.434], [5.528, 3.621, 3.907], [10.38, 3.743, 5.248], [6.068, 7.25, 1.791], [5.947, 4.931, 0.725], [7.384, 8.56, 3.604], [3.887, 0.566, 2.851]], "Si": [[0.423, 7.317, 3.203], [1.031, 2.974, 2.246], [2.732, 5.091, 1.212], [1.565, 3.421, 4.885], [6.339, 7.352, 3.393], [8.384, 0.9, 8.926], [4.914, 4.455, 9.949], [4.891, 7.531, 5.911], [1.895, 9.253, 8.48]]}}, "structure_relaxed_by_dft": {"cubic_cell_side_angstrom": 10.409, "positions_angstrom": {"Al": [[4.532, 0.043, 6.955], [3.214, 6.37, 8.204], [5.185, 8.359, 0.803], [0.038, 10.336, 0.62], [1.848, 6.291, 5.801], [6.365, 4.79, 5.123], [2.084, 7.847, 0.408], [5.439, 1.452, 10.096], [9.864, 7.694, 7.502], [8.377, 2.186, 3.246], [9.02, 4.888, 2.231], [1.2, 0.031, 6.359], [2.784, 2.35, 10.344], [6.265, 2.496, 7.753], [6.97, 6.287, 0.046], [1.654, 3.476, 7.471], [8.7, 9.332, 2.859], [0.479, 0.157, 3.786], [5.546, 0.797, 2.342], [0.202, 2.641, 9.41], [9.378, 2.381, 6.2], [5.974, 3.793, 2.17], [7.381, 9.551, 0.08], [7.337, 5.92, 7.326], [3.149, 1.179, 4.369], [6.123, 2.174, 4.884], [9.565, 5.395, 5.184], [2.914, 10.283, 1.524], [6.804, 8.585, 8.023], [3.407, 7.405, 3.08], [9.623, 7.439, 0.557], [0.758, 5.544, 9.26]], "N": [[8.948, 9.157, 0.973], [1.81, 2.332, 3.595], [3.461, 8.513, 1.448], [4.833, 7.66, 4.218], [0.717, 7.458, 1.553], [3.577, 3.886, 0.394], [6.407, 8.064, 9.797], [5.399, 8.833, 6.866], [9.801, 1.087, 9.75], [1.81, 5.293, 7.727], [9.783, 5.995, 3.504], [0.6, 9.095, 7.428]], "O": [[7.258, 5.414, 8.934], [10.335, 2.942, 7.616], [6.727, 1.2, 3.494], [1.472, 4.508, 2.0], [10.182, 8.802, 3.749], [2.794, 7.963, 8.957], [6.831, 5.856, 3.793], [7.176, 0.981, 10.075], [8.043, 2.472, 5.006], [1.983, 2.469, 8.847], [10.284, 0.913, 5.591], [8.516, 6.108, 0.96], [5.577, 2.244, 1.345], [2.172, 6.06, 10.352], [2.266, 4.865, 4.888], [5.818, 6.159, 6.304], [0.062, 6.588, 6.183], [10.177, 7.058, 9.222], [10.386, 4.24, 10.024], [2.243, 2.548, 6.084], [5.958, 3.344, 6.304], [5.941, 9.94, 1.202], [5.362, 0.993, 8.188], [8.09, 7.526, 7.31], [7.689, 3.68, 2.401], [9.871, 3.167, 2.539], [7.975, 1.912, 7.681], [1.202, 10.381, 2.067], [1.451, 9.561, 10.075], [5.552, 3.12, 9.24], [2.022, 10.283, 4.797], [1.872, 7.294, 4.08], [2.77, 10.33, 7.521], [3.631, 5.909, 2.209], [8.049, 9.753, 8.565], [1.315, 2.161, 0.859], [4.589, 5.663, 8.953], [3.371, 7.035, 6.484], [8.056, 4.998, 6.01], [9.26, 0.633, 3.039], [3.719, 0.868, 0.137], [4.634, 1.09, 5.438], [5.521, 3.611, 3.91], [10.382, 3.742, 5.248], [6.075, 7.239, 1.782], [5.94, 4.922, 0.738], [7.379, 8.55, 3.61], [3.887, 0.583, 2.859]], "Si": [[0.415, 7.308, 3.204], [1.033, 2.975, 2.232], [2.726, 5.095, 1.198], [1.571, 3.437, 4.862], [6.333, 7.337, 3.394], [8.384, 0.906, 8.93], [4.917, 4.455, 9.946], [4.885, 7.526, 5.912], [1.886, 9.253, 8.477]]}}, "run_times": ["melt and quench on the learned potential PET-MAD-S 1.6 (with VASP's single points, to correct its pressure), 6 runs (101 atoms): 2,964 to 5,857 s each on 4 vCPUs (AMD EPYC, Intel Xeon).", "r²SCAN+rVV10 relaxation in VASP, 6 runs (101 atoms): 212 to 661 s each on 16 vCPUs (AMD EPYC, Intel Xeon).", "r²SCAN response to a field in VASP, 4 runs (101 atoms): 616 to 1,131 s each on 16 vCPUs (AMD EPYC).", "r²SCAN+rVV10 force constants in VASP, 4 runs (101 atoms): 408 to 669 s each on 16 vCPUs (AMD EPYC).", "r²SCAN+rVV10 elastic constants in VASP, 6 runs (101 atoms): 649 to 1,025 s each on 16 vCPUs (AMD EPYC, Intel Xeon).", "HSE06 levels in VASP, 4 runs (101 atoms): 93 to 116 s each on 16 vCPUs (AMD EPYC).", "r²SCAN optical spectrum in VASP, 4 runs (101 atoms): 269 to 437 s each on 16 vCPUs (AMD EPYC, Intel Xeon)."]}